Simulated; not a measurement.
{"film": "amorphous In–Ga oxide (In:Ga = 2:1)", "defect": "an oxygen vacancy", "method": "Plane-wave PAW DFT in VASP 6.6.1, with the potentials In_d, Ga_d_GW, Zn, O and H, at 450 eV, in a periodic amorphous cell of about 72 metal atoms, made self-consistent at the one k-point (¼, ¼, ¼). Each run begins with a rough one in PBEsol, which in a charged cell gives a BRMIX warning, as it starts from neutral atoms. Every run is a single point at a structure that r²SCAN relaxed in our DFT code, in a cell that a learned potential had quenched. A defect's structure is a minimum from a search about one site. It needn't be the lowest there, nor its charge the stable one. The cell has one defect for about 100 O, and a uniform background cancels any charge. Its O are matched to the perfect film's by the least movement, which also names any vacant site, and a distance from the defect is from the nearest of that site and its H. r²SCAN and LAK are meta-GGAs, and HSE06 is a screened hybrid. A shift is a core electron's binding energy, as XPS sees it, less its element's mean in the perfect cell. An initial-state shift has no hole, and is that of the depth of r²SCAN's 1s level, for the metals too. A shift with the hole comes from the cost in total energy of taking an electron from one atom's O 1s, In 3d, Ga 2p or Zn 2p shell and out of the cell, while the valence electrons relax, without spin, and the atoms and the other core electrons are held. That cost less the 1s level's depth is set against its mean over eight O, or two atoms of that metal, drawn at random from the perfect cell, and the difference is added to the initial-state shift. A defect's cell is aligned with the perfect one on the levels of the half of the atoms that lie furthest from the defect. The atoms described are any hydroxyl's O, the nearest metal to any H on metal and, where electrons are trapped, the nearby metal or pair of metals whose spheres gain most s electrons in r²SCAN. Beside an H, those must also match the metals that hold the electrons in our DFT code. If that leaves no O or no metal, the most changed one is added, which is that within 4 Å whose 1s level the defect moves most, up or down. In, Ga and Zn count as bonded to O within 2.65, 2.35 and 2.5 Å, and to H within 2.45, 2.2 and 2.25, and H to O within 1.3.", "film's_making": "The film is modelled by 8 cubic, periodic and stoichiometric cells of 180 atoms, with no surface and no hydrogen of their own. A learned potential cooled each from a melt, at 10 K/ps from 1,900 to 700 K, at no pressure. r²SCAN relaxed the cells to zero pressure, though a cube keeps a shear stress of about 1 GPa, and aged them: it put a vacancy (neutral, and +2) or a proton at each O, or a hydride beside each metal atom, relaxed, undid that and relaxed again, and kept any form that was over 0.04 eV lower with no O–O or metal–metal bond. A wider search can still find lower ones. A sputtered or ALD film isn't made so, and its structure may differ.", "known_errors": "An initial-state shift can have the wrong sign beside a defect: in our first 450 or so defects, r²SCAN's hole added 0.4 to 1.0 eV at a hydroxyl, and took 0.3 to 1.0 eV from a metal with trapped electrons, 0.2 ± 0.1 from a hydride's metal and 0.1 ± 0.2 from an O beside a vacancy. Beside a charged defect that was alone, with no free carriers, the shifts would be roughly 0.2 eV higher for each positive charge and lower for each negative one, which can be 100% of them, and that isn't added. The few drawn atoms leave the zero of the shifts with a hole unsure by about 0.04 eV, or 8% of a shift of 0.5 eV. In five defects' cells, a cutoff of 600 eV or four k-points moved r²SCAN's shifts by at most 0.01 eV, or 2% of their mean size. Between gases, such shifts were within about 5% of those of PySCF with all electrons, though each metal had only two or three gases. No larger cell was tried, and no second code has repeated a film.", "lab_check": "Against hydroxyls' measured O 1s shifts in eight crystalline hydroxides and oxyhydroxides, r²SCAN's were 14% (0.16 eV) off on average, mostly too small, which passes our bar of 25%. LAK's and HSE06's were 12% off. In amorphous InGaZnO₄, ZnGa₂O₄ and ZnAl₂O₄, seven separations of O 1s from a metal's line, less the same in that metal's own oxide, were 92% (0.23 eV) off in r²SCAN, which misses that bar, though the sources themselves scatter by 0.1 to 0.3 eV. The shifts of metal–metal bonds in GaSe and InSe had the right sign and were 33% too small, but are too few for a test. No shift at a vacancy or a hydride was checked.", "series": "XPS shifts: oxygen vacancies in amorphous In–Ga oxide (In:Ga = 2:1)", "cell": {"name": "cell 3, site 81", "atoms_with_no_defect": "In48 Ga24 O108", "side_Å": 13.19, "film's_density_g/cm³": 6.44}, "charge": "0", "metals_about_the_vacant_site_in_the_perfect_film": "In2Ga2", "atoms_within_4_Å_of_the_defect_or_described_below,_by_their_numbers_in_this_cell,_xyz_in_Å": "the vacant site: 0.00 0.00 0.00; Ga 54: 0.50 0.06 1.48; Ga 58: -1.67 0.02 0.14; O 86: -1.93 0.25 -1.73; In 19: 0.66 -2.10 -1.47; O 131: 1.16 -2.35 0.51; O 87: 2.40 0.09 1.22; In 7: 2.32 1.36 -0.84; O 119: 2.31 -0.68 -1.50; O 102: 0.57 1.83 2.20; O 88: 0.65 1.87 -2.14; O 151: 0.00 -1.16 2.85; O 178: -2.45 1.30 1.37; O 95: -2.93 -1.35 0.41; O 72: 0.19 -0.85 -3.25; Ga 64: -0.66 1.03 -3.19; Ga 67: 0.36 -2.91 2.07; Ga 69: -1.25 2.38 2.40; In 3: 3.29 -1.71 0.34; O 137: -1.14 -2.94 -2.06", "about_this_form": ["The film doesn't go back once this defect is undone, so its changes include a lasting rearrangement."], "atoms": [{"line": "O 1s of atom 87", "is": "the most changed O within 4 Å", "neighbours_(and_how_many_O_each_metal_has)": "Ga at 1.92 Å (3 O), In at 2.19 Å (6 O), In at 2.21 Å (5 O), In at 2.42 Å (6 O)", "from_the_defect_Å": 2.7, "in_the_perfect_film": "Ga at 1.84 Å (4 O), In at 2.14 Å (6 O), In at 2.15 Å (5 O)", "moved_from_there_Å": 0.36, "initial-state_shift_in_r²SCAN_eV": 0.72, "of_which_the_change_from_the_perfect_film_eV": 0.28, "shift_with_the_hole_eV": {"r²SCAN": 0.55, "LAK": 0.56, "HSE06": 0.58}}, {"line": "Ga 2p of atom 58", "is": "a metal with a share of the trapped electrons", "neighbours": "O at 1.88, 1.90 and 1.94 Å; nearest metal Ga at 2.55 Å", "from_the_defect_Å": 1.68, "in_the_perfect_film": "O at 1.84, 1.86, 1.87 and 1.87 Å; nearest metal Ga at 3.11 Å", "moved_from_there_Å": 0.3, "s_electrons_gained_in_r²SCAN": 0.09, "initial-state_shift_in_r²SCAN_eV": 0.45, "of_which_the_change_from_the_perfect_film_eV": -0.04, "shift_with_the_hole_eV": {"r²SCAN": 0.08, "LAK": 0.04, "HSE06": 0.1}}, {"line": "Ga 2p of atom 54", "is": "a metal with a share of the trapped electrons", "neighbours": "O at 1.90, 1.91 and 1.92 Å; nearest metal Ga at 2.55 Å", "from_the_defect_Å": 1.57, "in_the_perfect_film": "O at 1.84, 1.85, 1.85 and 1.89 Å; nearest metal Ga at 3.03 Å", "moved_from_there_Å": 0.38, "s_electrons_gained_in_r²SCAN": 0.07, "initial-state_shift_in_r²SCAN_eV": 0.48, "of_which_the_change_from_the_perfect_film_eV": 0.2, "shift_with_the_hole_eV": {"r²SCAN": 0.08, "LAK": 0.05, "HSE06": 0.08}}], "other_atoms_within_4_Å": {"columns": "the atom (and its neighbours), its distance from the defect in Å, its initial-state shift in r²SCAN, and the change in that from the perfect film, in eV", "rows": ["O 86 (Ga3) 2.60 0.47 0.06", "In 19 (5 O, was 6 O) 2.65 0.34 0.08", "O 131 (In2Ga) 2.67 0.27 0.26", "In 7 (6 O, was 5 O) 2.82 0.61 0.10", "O 119 (In4) 2.83 0.31 -0.03", "O 102 (InGa2) 2.92 0.17 -0.17", "O 88 (In2Ga) 2.92 -0.25 0.01", "O 151 (InGa3, was Ga3) 3.08 0.52 -0.06", "O 178 (Ga3) 3.09 0.62 -0.27", "O 95 (In2Ga) 3.26 0.15 -0.13", "O 72 (In3Ga2) 3.36 0.24 0.12", "Ga 64 (6 O) 3.42 -0.13 0.17", "Ga 67 (4 O) 3.59 0.03 0.12", "Ga 69 (5 O) 3.60 -0.15 -0.07", "In 3 (6 O) 3.72 -0.06 0.17", "O 137 (In2Ga) 3.77 0.42 0.05"]}, "initial-state_shifts_in_r²SCAN_of_the_cell's_107_O": {"mean_change_from_the_perfect_film_of_the_11_within_4_Å_eV": 0.01, "greatest_eV": {"here": 1.04, "at_the_same_sites_in_the_perfect_film": 1.18}, "number_over_+0.8_eV": {"here": 1, "at_the_same_sites_in_the_perfect_film": 3}}, "mean_seconds_for_one_hole_on_16_vCPUs,_with_the_last_two_starting_from_r²SCAN's_orbitals": {"the start in PBEsol": 349, "r²SCAN": 621, "LAK": 827, "HSE06": 3401}, "run_times": ["r²SCAN ground state, with core levels and field gradients, in VASP, 2 runs (179 to 180 atoms): 629 to 1,109 s each on 16 vCPUs (AMD EPYC).", "single points with a core hole in r²SCAN, then LAK, then HSE06, in VASP, 3 runs (179 atoms): 4,848 to 5,645 s each on 16 vCPUs (AMD EPYC, Intel Xeon).", "LAK ground state, with core levels and field gradients, in VASP (179 atoms): 600 s on 16 vCPUs (Intel Xeon).", "HSE06 ground state, with core levels and field gradients, in VASP (179 atoms): 2,567 s on 16 vCPUs (Intel Xeon)."]}